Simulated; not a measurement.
{"formula": "BaLaAg4", "space_group": "Pmmm", "property": "Bader charges", "method": {"name": "r²SCAN, with Bader's analysis of the density", "program": "our DFT code", "known_error": "In our tests on over 100 crystals, our DFT code's and VASP's mean charges of an element differed by 0.01 e in the median, and by about 0.3 e at most, in perchlorates, where our DFT code's match a calculation with all the electrons."}, "notes": ["A Bader charge is not an oxidation state: in a salt it's usually smaller, and in an alloy it also counts how the atoms share the space.", "Our own script averages the atoms' charges, and gives any maximum of the density on a bond between two like atoms of a non-metal or metalloid to those atoms.", "Electrons between the atoms, as in an electride, count as an atom's unless the density has a maximum there."], "values": {"mean_charges_e": {"Ba": 1.23, "La": 1.52, "Ag": -0.69}, "mean_basin_volumes_Å3": {"Ba": 26.9, "La": 25.1, "Ag": 27.4}}, "structure": {"cell": {"a": 3.975, "b": 4.831, "c": 8.41}, "sites": [["Ba", "1a", 0, 0, 0], ["La", "1g", 0, 0.5, 0.5], ["Ag", "2s", 0.5, 0, 0.3391], ["Ag", "2t", 0.5, 0.5, 0.1744]], "relaxed_in": "r²SCAN", "starting_structure": "a calculated one from the Alexandria database"}, "ground_state": {"method": "r²SCAN", "program": "our DFT code", "energy_above_hull_meV_per_atom": 40, "magnetic_order": "none"}, "run_times": {"this_property": ["Our DFT code, r²SCAN single point with Bader charges (6 atoms, 550 k-points): 21 s on 4 vCPUs (AMD EPYC)."]}}